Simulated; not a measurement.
{"material": "amorphous Ta₆₅Ni₃₅", "nominal_atomic_percent": {"Ni": 35.0, "Ta": 65.0}, "how_its_cells_were_made": "The learned potential PET-MAD-S 1.6 cooled 6 melts of about 100 atoms (starting temperature 2400 to 2800 K) at 19 to 22 K/ps, with its pressure corrected to DFT's, to 45% of their starting temperature, and then to 300 K in a few ps. VASP, in r²SCAN at one k-point, without spin, then relaxed each glass's atoms and volume at 0 K. So fast a quench leaves more disorder than a real glass has, and the composition may really crystallise or unmix.", "cell": "Number 6 of 6. One cell's values scatter about the glass's.", "atoms_in_the_cell": {"Ni": 35, "Ta": 66}, "structure": {"method": "A learned potential's quench, relaxed in r²SCAN by VASP.", "cubic_cell_side_angstrom": 11.659, "positions_angstrom": {"Ni": [[4.29, 11.16, 5.59], [0.51, 1.01, 8.64], [3.61, 2.5, 11.29], [1.24, 10.04, 4.27], [1.21, 5.96, 2.82], [2.68, 6.52, 6.01], [10.08, 11.59, 7.55], [1.68, 10.04, 1.41], [7.79, 6.86, 9.88], [8.25, 9.03, 1.94], [7.78, 4.26, 8.99], [10.11, 7.84, 10.31], [10.56, 1.46, 10.52], [7.44, 5.3, 11.54], [3.99, 9.42, 0.94], [0.53, 2.65, 4.95], [9.69, 5.34, 10.81], [3.34, 3.03, 2.03], [0.38, 8.36, 2.37], [5.13, 0.37, 7.88], [2.78, 10.21, 10.76], [1.46, 2.14, 0.71], [5.13, 8.17, 2.69], [8.8, 7.12, 0.57], [8.74, 1.67, 8.83], [1.69, 4.72, 0.71], [7.02, 2.65, 4.93], [11.23, 3.7, 11.64], [6.1, 10.22, 4.16], [3.93, 10.02, 8.33], [6.56, 0.36, 5.86], [10.88, 2.27, 6.93], [2.78, 7.78, 3.64], [8.71, 1.37, 6.22], [4.53, 7.36, 7.33]], "Ta": [[7.16, 6.59, 6.98], [3.17, 0.67, 9.39], [7.81, 5.2, 4.42], [5.16, 3.94, 3.54], [2.57, 1.47, 3.96], [0.48, 7.69, 7.97], [10.52, 3.49, 9.11], [5.16, 4.64, 6.38], [0.64, 7.4, 4.81], [8.38, 0.11, 3.16], [6.23, 10.27, 1.69], [11.36, 9.65, 6.41], [6.12, 1.73, 10.07], [10.3, 10.14, 1.08], [10.28, 9.59, 3.86], [8.78, 8.77, 8.0], [10.14, 1.68, 1.3], [11.34, 6.4, 0.79], [2.76, 5.39, 8.14], [9.72, 6.12, 8.51], [5.44, 7.46, 11.64], [9.71, 7.11, 2.95], [3.17, 7.86, 9.58], [4.4, 2.02, 5.97], [2.71, 8.98, 6.31], [9.08, 4.08, 6.62], [0.56, 3.42, 2.52], [2.03, 0.07, 6.42], [2.39, 7.51, 0.78], [9.51, 4.58, 1.85], [10.86, 4.94, 4.41], [5.87, 1.3, 0.99], [3.83, 5.81, 2.16], [5.54, 5.66, 9.24], [2.54, 4.53, 4.63], [9.65, 2.52, 4.02], [6.8, 2.43, 7.48], [10.25, 10.65, 9.76], [0.58, 8.78, 10.92], [0.72, 5.84, 10.01], [7.43, 11.15, 8.61], [5.37, 10.62, 10.69], [0.39, 0.21, 2.64], [7.99, 9.19, 10.9], [8.41, 3.04, 11.16], [6.81, 6.24, 2.16], [1.54, 3.03, 9.96], [6.05, 8.49, 9.03], [1.32, 10.25, 8.67], [4.25, 3.21, 8.79], [7.49, 2.97, 2.26], [11.0, 0.36, 5.18], [5.91, 9.4, 6.47], [3.41, 5.28, 10.84], [3.58, 10.17, 3.41], [1.93, 2.73, 7.02], [5.48, 4.07, 0.42], [8.19, 0.21, 11.45], [5.04, 6.8, 4.72], [3.37, 0.36, 1.11], [0.22, 4.98, 6.97], [7.55, 8.18, 4.39], [9.77, 7.07, 5.88], [0.8, 0.06, 11.32], [8.51, 10.49, 5.74], [5.46, 0.93, 3.57]]}}, "density": {"method": "The volume that VASP's r²SCAN gave after the learned potential's quench.", "known_error": "Against 31 measured amorphous metals it was 3% high on average, and its root-mean-square error in a change was 9%.", "g_per_cm3": 14.7}, "resistivity": {"method": "Calculated by the Kubo–Greenwood formula, in r²SCAN without spin, by our plane-wave PAW DFT code, at 500 eV on a shifted 3×3×3 mesh. The formula's delta function is broadened to a half-width of 0.1 eV at 1/e of its height. The conductivity is averaged over the axes. The structure is VASP's relaxed one, with no thermal motion, so the temperature enters only by the Fermi function. Spin–orbit coupling, localisation beyond the cell, and a real sample's impurities, voids and surfaces are left out.", "known_error": "It narrowly missed our bar on 93 measured amorphous metals with under 40% of Mn, Fe and Co. It was about 10% low on average, and the root-mean-square error of the logarithm was 26% (32% among films), against 53% for one constant. By a split made afterwards, the 71 that are based on transition metals give 21% against 28%, with 83% of clearly different pairs in the right order, where our bar is 85%. All ten that measure over 300 µΩ cm came out at 0.4 to 0.7 of that. Only one of the 93 held nitrogen, and none was a boride or phosphide of an early transition metal.", "cautions": ["Some of these results are doubtful; see the notes after them."], "at_300_k_microohm_cm": 151.0, "at_other_broadenings_microohm_cm": {"0.05 eV": 161.0, "0.2 eV": 146.0, "0.4 eV": 142.0}, "notes_on_the_results": {"cautions": ["In this cell, the program found no broadening at which the conductivity is level at 300 K.", "Among the checked alloys that were calculated at 100 to 200 µΩ cm, one constant did as well as this method (22%), so a small difference from another such alloy may not be real."]}}, "density_of_states": {"method": "Our sums over the same levels, in r²SCAN without spin, by our plane-wave PAW DFT code, each broadened by exp(−x²/s²) with s = 0.15 eV, and counting both spins.", "known_error": "It wasn't checked against measurements. A measured Sommerfeld coefficient is larger than the bare one, by the electrons' coupling to vibrations and spins.", "at_the_fermi_level_per_ev_and_atom": 0.85}, "run_times": ["r²SCAN ground state and Kubo–Greenwood sums in our DFT code (101 atoms): 380 s on 16 vCPUs (AMD EPYC)."]}